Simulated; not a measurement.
{"formula": "Fe2(O2)F5", "space_group": "Imma", "property": "Bader charges", "method": {"name": "r²SCAN+U (U = 2.5 eV on Fe), with Bader's analysis of the density", "program": "our DFT code", "known_error": "In our tests on over 100 crystals, our DFT code's and VASP's mean charges of an element differed by 0.01 e in the median, and by about 0.3 e at most, in perchlorates, where our DFT code's match a calculation with all the electrons."}, "notes": ["Sites are numbered by element in the order of the structure's list, and are given only where an element's atoms differ by 0.05 e or more.", "A Bader charge is not an oxidation state: in a salt it's usually smaller, and in an alloy it also counts how the atoms share the space.", "Our own script averages the atoms' charges, and gives any maximum of the density on a bond between two like atoms of a non-metal or metalloid to those atoms.", "The remaining notes are on the crystal's structure and ground state.", "In our tests on five chlorides and bromides, the gap in r²SCAN with a U was up to 1.5 eV too narrow. We have tested no fluoride, whose gap may be several eV too narrow.", "r²SCAN+U can choose the wrong magnetic order, or give one to a crystal that really has none."], "caution": "The crystal's structure or ground state is in some doubt; see the notes after the results.", "structure": {"cell": {"a": 7.536, "b": 11.192, "c": 5.508}, "sites": [["Fe", "4a", 0, 0, 0], ["Fe", "4c", 0.25, 0.25, 0.25], ["O", "8h", 0, 0.0345, 0.5872], ["F", "4e", 0, 0.25, 0.3627], ["F", "16j", 0.1804, 0.1254, 0.0262]], "relaxed_in": "r²SCAN+U (U = 2.5 eV on Fe)", "starting_structure": "a calculated one from the Alexandria database"}, "values": {"mean_charges_e": {"Fe": 1.98, "O": -0.12, "F": -0.74}, "charges_of_unlike_sites_e": {"Fe1": 1.79, "Fe2": 2.17}, "mean_basin_volumes_Å3": {"Fe": 8.2, "O": 12.4, "F": 14.2}}, "ground_state": {"method": "r²SCAN+U", "program": "our DFT code", "energy_above_hull_meV_per_atom": 147, "magnetic_order": "ferrimagnetic"}, "notes_on_the_results": {"notes": ["The basins leave out 3% of the cell, where the density is under 0.001 electrons per bohr³.", "The remaining notes are on the crystal's structure and ground state.", "The crystal holds O₂ or O₃ units that are hardly reduced. They gain from oxygen's fitted energy without having reacted, so it looks more stable than it is."]}, "run_times": {"this_property": ["Our DFT code, r²SCAN+U single point with Bader charges (18 atoms, 192 k-points, spin-polarised): 36 s on 16 vCPUs (AMD EPYC)."]}}